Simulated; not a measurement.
{"formula": "InNF", "space_group": "C2/m", "property": "relaxed structure and formation energy", "method": {"name": "r²SCAN+rVV10", "program": "dft", "known_error": "On layered crystals in our tests, it missed measured formation enthalpies by 0.08 eV per atom and volumes by 1.9% on average; but in 131 F-rich crystals, r²SCAN+rVV10, mostly without a U, made every volume smaller than the measured one, by 6% on average. Its competing phases and elements may have used any of our builds. Put on one zero, their energies agreed within 0.13 meV per atom in nine of ten, but about one magnetic run in fifty ended in another state."}, "notes": ["The hull is built from a list of measured and predicted phases of these elements, in the same method. Most of those were relaxed by a learned potential and then loosely by DFT, which in a few left the potential's cell as it was.", "The formation energy is relative to fcc In, N₂ molecules and F₂ molecules.", "Our list of phases has no other structure of this formula, so none was compared.", "The gap in r²SCAN+rVV10 is typically 20 to 30% too narrow, by our tests."], "caution": "Some of these results are doubtful; see the notes after them.", "structure": {"cell": {"a": 5.282, "b": 4.841, "c": 9.997, "beta": 102.45}, "sites": [["In", "4i", 0.1299, 0, 0.3362], ["N", "4g", 0, 0.3869, 0], ["F", "4i", 0.2563, 0, 0.5692]], "relaxed_in": "r²SCAN+rVV10", "before_relaxation": {"source": "a calculated one from the Alexandria database", "space_group": "C2/m", "cell": {"a": 5.862, "b": 4.963, "c": 10.535, "beta": 101.24}, "sites": [["In", "4i", 0.1349, 0, 0.3471], ["N", "4g", 0, 0.3878, 0], ["F", "4i", 0.2345, 0, 0.5734]]}}, "values": {"formation_energy_eV_per_atom": -1.192, "energy_above_hull_meV_per_atom": 143, "cohesive_energy_eV_per_atom": 3.97, "band_gap_eV": 1.86, "gap_is_direct": false, "least_direct_gap_eV": 2.64, "density_g_per_cm3": 3.93, "volume_Å3_per_atom": 20.8, "magnetic_order": "none", "dimensions_of_bonding": 2, "is_polar": false, "nearest_neighbours_Å": {"N–N": 1.09, "In–F": 2.28}, "neighbours": {"In": "4 F (1 at 2.28, 1 at 2.43 and 2 at 2.62 Å) [InF₄, all to one side, with angles of 69, 72, 90 and 135°]", "N": "1 N at 1.09 Å", "F": "4 In (1 at 2.28, 1 at 2.43 and 2 at 2.62 Å)"}, "shortest_distances_of_other_pairs_Å": {"In–In": 3.58}, "lowest_mixture_of_other_formulas": [{"formula": "InN", "space_group": "P6_3mc", "share_of_atoms": 0.444, "formation_energy_eV_per_atom": -0.151, "structure_is_from": "the Materials Project"}, {"formula": "InF3", "space_group": "Pnma", "share_of_atoms": 0.444, "formation_energy_eV_per_atom": -2.841, "structure_is_by_analogy": true}, {"formula": "N2", "space_group": "P4_2/mnm", "share_of_atoms": 0.111, "formation_energy_eV_per_atom": -0.047, "structure_is_from": "the Materials Project"}], "energy_above_that_mixture_meV_per_atom": 143}, "notes_on_the_results": {"notes": ["DFT reaches this structure both by itself and after a learned potential has taken the relaxation's first steps. No distortion of lower symmetry was looked for, except any that an order of spins or orbitals brings, so the crystal may be unstable against one.", "In a separate calculation of its elastic constants at 0 K, a strain lowered the structure's energy, so it came out mechanically unstable. These values are for it undistorted.", "Through its 4 F, In shares edges with 3 In, and corners with 6 In (In–F–In 90 to 135°). That count leaves out N.", "The strongest bonds, judged by their lengths, form layers and separate N₂ groups, and the shortest contact between those is N–N at 2.95 Å. That joins two of one kind of part, and not parts of different kinds.", "The InF₃ in the mixture lies 9 meV per atom below a measured form, which is in space group R-3c (COD 1535574).", "No moments survive from a start with parallel spins.", "The band gap is indirect, from the zone-boundary point k = (1, 0, 0) to the zone-boundary point k = (0.5, 0.5, 0). The least direct gap lies at the zone-boundary point k = (1, 0, 0). Here k is in the reciprocal axes of the conventional cell."]}, "run_times": {"relaxation_and_ground_state": ["The learned potential PET-MAD, first guess at the structure, which DFT may not use (6 atoms): 18 s on 4 vCPUs (AMD EPYC).", "r²SCAN+rVV10 single point, 2 runs (6 atoms, spin-polarised): 6 s (75 k-points) and 7 s (64 k-points) on 4 vCPUs (AMD EPYC).", "r²SCAN+rVV10 relaxation, 4 runs (6 atoms): from 7 s (48 k-points, 2 steps) to 16 s (75 k-points, 9 steps) on 4 vCPUs (AMD EPYC), summing to 44 s.", "r²SCAN+rVV10 relaxation (6 atoms, 288 k-points, 5 steps): 9 s on 16 vCPUs (AMD EPYC).", "r²SCAN+rVV10 single point with band energies, 2 runs (6 atoms, 98 k-points): 5 s (bands at 39 k-points) and 12 s (bands at 169 k-points) on 4 vCPUs (AMD EPYC).", "Together these used 8.5 vCPU-minutes."]}}